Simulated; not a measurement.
{"formula": "SrPdWO6", "space_group": "P312", "property": "surface energy and band edges", "of": {"face": "(1 0 -1 0)", "terminations": ["Pd, with 2 O at 0.22 Å beneath it as cut", "SrO2, with W at 1.47 Å beneath it as cut"]}, "method": {"name": "r²SCAN on a slab", "program": "dft"}, "notes": ["The cut breaks 7.2 Pd–O (2.00 Å) and 7.2 Sr–O (2.53 Å) bonds per nm², for the two new faces together.", "The slab's two sides differ, so its energy and stress are their means, and any pair of numbers is in the order of the terminations.", "The slab is bare and stoichiometric. A learned potential (PET-OMat) chose its cut.", "The values leave out spin–orbit coupling.", "The remaining notes are on the crystal's structure and ground state.", "In our tests on compounds of Rh, Ir, Pd, Pt or Au with oxygen or a halogen, the gap in r²SCAN was typically 30 to 50% narrower than HSE06's, which may itself be too wide."], "caution": "Some of these results are doubtful; see the notes after them.", "values": {"mean_surface_energy_J_per_m2": null, "ionisation_energy_eV": null, "electron_affinity_eV": null}, "structure": {"cell": {"a": 5.215, "c": 5.342}, "sites": [["Sr", "1a", 0, 0, 0], ["Pd", "1d", "1/3", "2/3", 0.5], ["W", "1f", "2/3", "1/3", 0.5], ["O", "6l", 0.3824, 0.0112, 0.702]], "relaxed_in": "r²SCAN", "starting_structure": "a calculated one from the Alexandria database", "slab": {"atoms": 45, "thickness_A": 22.6, "surface_cell": {"a": 5.22, "b": 5.34, "gamma": 90.0}}}, "ground_state": {"method": "r²SCAN", "program": "dft", "energy_above_hull_meV_per_atom": 86, "magnetic_order": "none"}, "notes_on_the_results": {"notes": ["As cut, the slab has an electric field inside, from a polar cut or from charge that passes between its sides, and it wasn't relaxed. Another termination of this face needn't have one. Such a field tilts a slab's levels, and makes its energy depend on its thickness. So its figures are unreliable, and none is given as a value."], "on_the_method": {"known_error": "None applies, since it gives no value."}}, "run_times": {"this_property": ["The learned potential PET-OMat, first guess at the structure, which DFT may not use (9 atoms): 6 s on 4 vCPUs (AMD EPYC).", "The learned potential PET-OMat, screening and relaxations of candidate slabs, 5 runs (at most 128 atoms): from 82 s (1 face) to 6.5 min (13 faces) on 16 vCPUs, summing to 13 min.", "r²SCAN single point, 20 runs: from 26 s (54 atoms, 12 k-points, cell with vacuum) to 8.0 min (90 atoms, 44 k-points, cell with vacuum) on 16 vCPUs, summing to 34 min.", "r²SCAN single point, 7 runs: from 19 s (9 atoms, 84 k-points) to 66 s (36 atoms, 6 k-points, cell with vacuum) on 4 vCPUs (Intel Xeon), summing to 4.6 min.", "r²SCAN relaxation in a fixed cell, 8 runs (cell with vacuum): from 37 s (36 atoms, 6 k-points, 8 steps) to 2.0 min (72 atoms, 8 k-points, 8 steps) on 16 vCPUs, summing to 10 min.", "r²SCAN single point with band energies, 4 runs (cell with vacuum): from 2.5 min (81 atoms, 16 k-points, bands at 14 k-points) to 2.7 min (72 atoms, 12 k-points, bands at 18 k-points) on 16 vCPUs (Intel Xeon), summing to 10 min.", "r²SCAN single point with band energies, 2 runs (9 atoms, bands at 1 k-point): 10 s (4×4×4 k-mesh) and 11 s (81 k-points) on 4 vCPUs (Intel Xeon).", "HSE06 single point with band energies (9 atoms, 81 k-points, bands at 2 k-points): 24 s on 16 vCPUs (Intel Xeon).", "HSE06 single point, 4 runs (6 k-points, cell with vacuum): from 1.7 min (36 atoms) to 4.7 min (54 atoms) on 16 vCPUs (Intel Xeon), summing to 13 min.", "Together these used 22 vCPU-hours.", "These runs were for 7 cuts of its faces together."]}}